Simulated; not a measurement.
{"formula": "RbSrSnSe3", "space_group": "Cmcm", "property": "orbital make-up of the electronic states", "method": {"name": "r²SCAN+rVV10, with Löwdin's projections of the states", "program": "our DFT code", "known_error": "In our tests on 61 crystals, our DFT code and VASP agreed within 0.05 eV on a centre and 1 point on a share nine times in ten, but another choice of orbitals often changes a share by 10 to 60% of itself, and typically moves a centre by 0.1 eV, or by 0.3 for an early metal's d and 0.7 for a metal's p."}, "notes": ["Our DFT code projects the states on free atoms' orbitals, made orthogonal by Löwdin's method, and our own script averages over energy, so counts and shares are approximate.", "A shell's centre is the mean energy of the middle 80% of its filled states, over all its element's atoms, and its marks are the means around their 10% and 90% points. Its count includes its share of the bonds, so a formally empty shell has one too.", "Energies are from the Fermi level, and states are counted down to −17 eV. A shell may have gaps between its marks, so its centre is a mean and needn't be a level. Weight in a distant band can pull a mark far out, and the centre too.", "Densities of states are of both spins, and are converged to about 5%, except beside narrow peaks and in dips. Those at the Fermi level are averaged over about 0.1 eV, so beside a steep edge they take in its tail.", "The empty d shell of Rb isn't projected on, though those of Ca, Sr and Ba are. So the other atoms' figures take in part of that weight, and can read up to about a fifth higher than they would beside one of those three.", "The rest of the states lies in shells that aren't named, such as most elements' outer s, or in no orbital, as between the atoms. Most metals' empty p shells aren't projected on, so their neighbours' counts and shares take in part of that weight.", "The empty d shell of Sr is projected on for the shares, and not for the counts.", "The d shell of Sr is wide enough to take in part of the neighbours' states, so its weight at the Fermi level can be too high.", "These states are calculated without spin–orbit coupling, which would split Rb 4p, Se 4p and Sn 5p."], "values": {"filled_shells": {"Rb 4p": {"electrons_per_atom": 6.0, "centre_eV": -11.75, "lower_mark_eV": -11.9, "upper_mark_eV": -11.7}, "Sn 5s": {"electrons_per_atom": 1.5, "centre_eV": -7.72, "lower_mark_eV": -13.4, "upper_mark_eV": -2.0}, "Sn 5p": {"electrons_per_atom": 2.2, "centre_eV": null, "lower_mark_eV": null, "upper_mark_eV": -1.8}, "Se 4p": {"electrons_per_atom": 4.9, "centre_eV": -2.86, "lower_mark_eV": -5.0, "upper_mark_eV": -1.7}}, "states_at_the_fermi_level_per_eV_per_atom": 0.075, "mean_states_per_eV_per_atom_in_ranges_from_the_fermi_level": {"−1.5 to 0 eV": 0.12, "−0.3 to 0 eV": 0.077, "0 to 0.3 eV": 0.077, "0 to 1.5 eV": 0.11}, "shares_at_the_fermi_level_percent": {"Se 4p": 46, "Sn 5s": 25, "Sn 5p": 18, "Sr 4d": 2, "the rest": 8}, "states_at_the_fermi_level_per_eV_per_atom_of_its_element": {"Sr 4d": 0.01, "Sn 5s": 0.11, "Sn 5p": 0.08, "Se 4p": 0.069}}, "structure": {"cell": {"a": 4.862, "b": 14.254, "c": 11.814}, "sites": [["Rb", "4c", 0, 0.2497, 0.25], ["Sr", "4a", 0, 0, 0], ["Sn", "4c", 0, 0.5212, 0.25], ["Se", "4c", 0, 0.9363, 0.25], ["Se", "8f", 0, 0.3692, 0.5767]], "relaxed_in": "r²SCAN+rVV10", "starting_structure": "a calculated one from the Alexandria database"}, "ground_state": {"method": "r²SCAN+rVV10", "program": "our DFT code", "energy_above_hull_meV_per_atom": 62, "magnetic_order": "none"}, "notes_on_the_results": {"notes": ["Part of Sn 5p lies far down, among the s bands, which pull its lower mark down to −13.2 eV, and can pull its centre too, which comes out at −5.18 eV, so neither is given as a value.", "Within 1.5 eV of the Fermi level the density of states, per eV and atom and averaged over about 0.1 eV, is highest (0.33) at the lower end of that range. Within 1.5 eV of the Fermi level it is lowest (0.006) at the upper end of that range."]}, "run_times": {"this_property": ["Our DFT code, r²SCAN+rVV10 single point with density of states, 2 runs (12 atoms, 192 k-points, 1,176-point k-mesh for the density of states): 36 s to 1.9 min each on 16 vCPUs.", "Of these, the runs added for the analysis of the shells (methods run: r²SCAN+rVV10) used 30 vCPU-minutes.", "Of these, the runs added for the analysis of the Fermi level (methods run: r²SCAN+rVV10) used 9.6 vCPU-minutes.", "A calculation may also rest on runs that weren't added for it."]}}